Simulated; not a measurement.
{"material": "amorphous SiO₂/largely crystalline HfO₂ with an oxide layer of 75% Dy and 25% Ta", "family": "dipole layers between amorphous silica and largely crystalline hafnia", "design": {"dopant": "Dy", "codopant": "Ta", "share": 25}, "added_cations_1e14_per_cm2": {"Dy": 5.44, "Ta": 1.81}, "method": "Learned potentials made this structure. NEP89 quenched the two films, and PET-MAD relaxed them, and then, with every mass set to 25 u, melted the middle of the stack at 5000 K, held it at 3200 K for 4.5 ps, cooled it to 1400 K in 9 ps and then to 100 K, and relaxed it. r²SCAN in our DFT code at 500 eV (PAW, Γ point, dipole correction) then relaxed it for up to 12 steps, towards 0.12 eV/Å. Atoms tagged 0 stayed where the potentials put them, and those tagged 2 moved as one body. The undoped stacks' and crystalline oxides' values were calculated beforehand in our DFT code, with the same PAW files. A threshold shift is the vacuum step of a blank, which is the same stack with a layer of HfO₂, less this stack's. The learned potential is poor for open 4f shells, so it melted Y in place of Dy, and only the DFT relaxation tells the two apart. There Dy is trivalent, with its 4f electrons held in the core, so their levels are left out of the gap.", "check_against_measurements": "This method missed its check: for six elements, differences between mean shifts were 0.32 V off, where 0.25 was allowed and predicting no change gives 0.44. That supports a large change's direction, and not its size. The other quantities are unchecked. Measured with Dy alone, in other stacks: about −0.25 V from a 1 nm cap, of which an unknown share reached the interface (Van Elshocht et al., Journal of Vacuum Science and Technology B 27, 209, 2009).", "limits": "There is no silicon channel, gate metal or fixed charge, and the layer was put at the interface by hand. The potentials have no explicit long-range electrostatics. PET-MAD's energies favour large dipoles more than r²SCAN's do, so it probably exaggerates differences between layers. The slab's free faces can set its gap. The melt's height is fixed by an assumed volume for each oxide, which the added thickness mostly repeats.", "note": "This is one small glass. Its step scatters from glass to glass by 0.6 to 1.2 V, depending on the layer, so only the mean of many is a prediction. A state's shares are as our DFT code divides it among the atoms, and another division would give other shares.", "caution": "Some of these results are doubtful; see the notes after them.", "zero_of_the_shifts": "The blank only adds HfO₂ to HfO₂, which should shift nothing, yet its vacuum step lies 0.26 ± 0.05 V from that of the stack with no layer, for an unknown cause. So the zero of these shifts is unsure by about that much, and those from the blank were mostly more negative than the measured ones.", "threshold_shift_of_all_cells_V": {"mean": -0.302, "standard_error": 0.072, "cells": 127, "mean_from_the_stack_with_no_layer": -0.039}, "r2SCAN": {"vacuum_step_hafnia_less_silica_eV": -1.131, "slab_gap_eV": 4.117, "highest_filled_state_shares": {"Si": 0.0, "O": 0.95, "Hf": 0.04, "Dy": 0.0, "Ta": 0.0}, "lowest_empty_state_shares": {"Si": 0.01, "O": 0.36, "Hf": 0.1, "Dy": 0.03, "Ta": 0.5}, "threshold_shift_V": -0.135, "largest_force_left_eV_per_angstrom": 0.083, "dopants": {"Dy": {"effective_coordination_number": 4.84, "oxygen_bond_angstrom": 2.274, "share_of_its_oxygens_on_Si": 0.52, "share_of_its_oxygens_on_Hf": 0.55}, "Ta": {"effective_coordination_number": 5.1, "oxygen_bond_angstrom": 1.96, "share_of_its_oxygens_on_Si": 0.27, "share_of_its_oxygens_on_Hf": 0.64}}, "Si_O_Si_bridges": 41, "oxygens_on_one_Si": 14, "O_O_bonds": 0}, "structure_from_the_learned_potentials": {"cell_angstrom": [10.5, 10.5, 29.0], "elements": "Si O Si O O O O O O Si O O Si O O O Si O O O Si O O O Si O O O O O Si O Si Si Si Si Si Si O O O O O Si Si O O O Si O O Si O Si Si O O Si O Si O O O O Si O O O O O Si O O O O Hf O O O O Hf O O Hf O Hf Hf O O O O O Hf O Hf O Hf O Hf Hf Hf O Hf O Hf O Hf O Hf O O Hf O O Hf O Hf O O O O O O Hf Hf Hf Hf O O O O Hf O O O O O O O O O Hf O O O Dy Dy O O Dy O O Ta O O O Dy Dy O O O O Dy Ta O O", "tags": "1101011001111011100000001111101011110001110010010010100110011011100100011222211212221212111121121112121222112221121122111211122112222222111122121111111111111111111111", "positions_angstrom": [[9.06, 4.417, 12.548], [10.036, 9.98, 10.355], [9.562, 9.841, 6.357], [0.308, 7.772, 11.742], [8.583, 8.67, 5.749], [10.147, 3.895, 11.454], [1.356, 1.898, 12.014], [3.155, 3.699, 7.912], [9.185, 4.072, 5.652], [3.673, 5.091, 11.346], [3.996, 8.682, 9.955], [2.191, 10.479, 10.298], [7.621, 8.09, 9.604], [2.905, 9.26, 7.644], [4.041, 8.465, 13.655], [6.276, 2.853, 10.184], [2.646, 9.196, 9.297], [1.441, 1.63, 7.347], [7.373, 2.01, 5.831], [2.531, 6.176, 7.362], [7.741, 3.559, 6.283], [5.068, 5.57, 7.641], [2.299, 7.861, 5.421], [6.284, 1.317, 8.103], [2.182, 0.392, 11.889], [1.331, 2.989, 9.65], [9.184, 7.63, 9.721], [4.878, 4.146, 11.903], [6.381, 9.641, 13.551], [8.574, 0.166, 7.373], [7.773, 9.215, 14.297], [7.752, 3.458, 7.938], [4.162, 6.857, 13.757], [7.219, 2.328, 8.985], [6.189, 3.18, 11.742], [8.642, 0.274, 10.637], [7.122, 0.737, 6.846], [2.515, 6.272, 5.744], [0.587, 4.054, 7.367], [1.301, 10.162, 13.074], [8.664, 0.87, 12.118], [3.624, 5.461, 9.792], [2.121, 0.061, 5.443], [1.067, 1.28, 5.778], [9.841, 7.461, 12.98], [4.037, 5.784, 5.267], [10.129, 0.573, 5.444], [1.331, 8.223, 9.435], [3.575, 5.255, 8.196], [0.416, 9.106, 6.868], [7.481, 4.077, 12.242], [7.108, 8.424, 6.447], [9.136, 6.005, 12.789], [5.492, 5.781, 6.081], [1.964, 9.177, 6.318], [7.452, 9.656, 10.263], [5.654, 6.312, 14.204], [1.657, 3.068, 8.084], [7.347, 8.009, 8.007], [1.149, 3.318, 11.2], [6.612, 7.288, 10.533], [6.373, 9.893, 6.288], [3.964, 6.476, 12.157], [2.257, 4.387, 11.727], [10.482, 8.414, 10.279], [0.985, 2.749, 5.069], [1.237, 5.369, 5.196], [8.471, 1.569, 9.657], [6.233, 7.219, 5.815], [6.572, 4.59, 5.755], [0.334, 4.105, 5.766], [8.718, 8.642, 13.074], [0.714, 8.124, 16.74], [2.39, 8.102, 22.11], [0.626, 3.168, 23.925], [4.138, 6.988, 22.397], [5.884, 5.582, 21.911], [0.693, 1.714, 20.163], [3.976, 1.361, 20.269], [7.643, 0.361, 23.862], [5.842, 0.837, 19.732], [4.134, 3.172, 23.924], [0.633, 0.359, 23.868], [4.132, 1.737, 22.399], [7.65, 1.639, 20.306], [0.638, 6.985, 22.404], [9.664, 6.916, 16.149], [7.63, 3.171, 23.921], [5.063, 5.05, 16.257], [3.093, 7.476, 17.237], [2.96, 8.807, 19.451], [9.395, 7.097, 18.19], [9.381, 4.321, 23.498], [6.166, 6.396, 18.153], [5.938, 5.301, 19.869], [2.377, 0.325, 21.913], [9.314, 2.647, 19.598], [2.112, 5.639, 18.645], [3.992, 1.539, 16.815], [2.38, 4.32, 23.499], [2.124, 0.169, 19.736], [5.882, 2.853, 22.103], [9.352, 5.786, 19.787], [4.131, 5.612, 23.865], [0.628, 1.735, 22.396], [4.145, 8.42, 23.925], [7.486, 1.018, 16.707], [0.439, 6.982, 20.3], [5.883, 4.322, 23.493], [7.638, 8.421, 23.923], [5.889, 8.105, 22.102], [1.453, 7.722, 18.622], [5.762, 1.764, 17.943], [9.381, 5.581, 21.918], [2.421, 3.93, 19.506], [3.317, 0.136, 15.326], [9.391, 9.573, 23.494], [9.392, 8.103, 22.11], [4.366, 4.144, 19.831], [5.809, 0.467, 15.858], [7.903, 4.303, 19.72], [0.643, 8.418, 23.931], [2.872, 3.238, 17.669], [4.674, 8.001, 18.53], [4.86, 0.578, 14.036], [7.634, 1.737, 22.392], [5.891, 9.57, 23.494], [7.757, 7.002, 20.325], [4.598, 6.832, 20.172], [5.886, 0.328, 21.911], [7.629, 5.613, 23.87], [7.638, 6.988, 22.398], [4.135, 0.361, 23.867], [2.38, 2.849, 22.113], [9.387, 0.328, 21.907], [2.375, 5.577, 21.915], [8.155, 10.434, 18.204], [3.748, 0.423, 12.329], [0.126, 5.063, 16.241], [8.486, 0.008, 15.038], [0.632, 5.61, 23.875], [2.39, 9.57, 23.499], [5.777, 9.49, 19.217], [9.38, 2.855, 22.105], [5.452, 8.143, 16.522], [8.906, 9.02, 19.597], [5.963, 3.835, 14.591], [4.348, 2.51, 15.019], [2.928, 6.378, 14.666], [10.113, 1.066, 13.632], [8.016, 5.48, 16.015], [0.49, 9.488, 19.302], [6.318, 6.563, 16.193], [0.132, 4.176, 19.64], [0.144, 7.473, 14.383], [9.452, 3.6, 13.884], [5.295, 8.611, 11.554], [2.835, 5.268, 16.573], [7.869, 7.954, 15.411], [9.03, 2.632, 17.647], [5.982, 2.112, 12.936], [2.745, 0.531, 17.937], [2.26, 8.684, 15.144], [9.462, 3.528, 15.903], [0.076, 2.138, 15.565], [7.616, 2.791, 15.581]]}, "structure_after_r2SCAN": {"cell_angstrom": [10.5, 10.5, 29.0], "elements": "Si O Si O O O O O O Si O O Si O O O Si O O O Si O O O Si O O O O O Si O Si Si Si Si Si Si O O O O O Si Si O O O Si O O Si O Si Si O O Si O Si O O O O Si O O O O O Si O O O O Hf O O O O Hf O O Hf O Hf Hf O O O O O Hf O Hf O Hf O Hf Hf Hf O Hf O Hf O Hf O Hf O O Hf O O Hf O Hf O O O O O O Hf Hf Hf Hf O O O O Hf O O O O O O O O O Hf O O O Dy Dy O O Dy O O Ta O O O Dy Dy O O O O Dy Ta O O", "tags": "1101011001111011100000001111101011110001110010010010100110011011100100011222211212221212111121121112121222112221121122111211122112222222111122121111111111111111111111", "positions_angstrom": [[9.068, 4.43, 12.473], [10.033, 9.968, 10.282], [9.562, 9.841, 6.357], [0.349, 7.774, 11.681], [8.583, 8.67, 5.749], [10.155, 3.909, 11.381], [1.356, 1.904, 11.994], [3.155, 3.699, 7.912], [9.185, 4.072, 5.652], [3.668, 5.11, 11.332], [4.003, 8.71, 9.948], [2.168, 10.487, 10.262], [7.638, 8.061, 9.595], [2.905, 9.26, 7.644], [4.081, 8.52, 13.571], [6.249, 2.894, 10.133], [2.652, 9.202, 9.286], [1.441, 1.63, 7.347], [7.373, 2.01, 5.831], [2.531, 6.176, 7.362], [7.741, 3.559, 6.283], [5.068, 5.57, 7.641], [2.299, 7.861, 5.421], [6.284, 1.317, 8.103], [2.192, 0.404, 11.848], [1.356, 2.978, 9.646], [9.198, 7.606, 9.69], [4.887, 4.182, 11.885], [6.422, 9.665, 13.446], [8.574, 0.166, 7.373], [7.807, 9.236, 14.188], [7.752, 3.458, 7.938], [4.171, 6.914, 13.676], [7.214, 2.333, 8.976], [6.19, 3.21, 11.688], [8.645, 0.254, 10.615], [7.122, 0.737, 6.846], [2.515, 6.272, 5.744], [0.587, 4.054, 7.367], [1.325, 10.159, 13.032], [8.69, 0.851, 12.089], [3.606, 5.466, 9.781], [2.121, 0.061, 5.443], [1.067, 1.28, 5.778], [9.86, 7.466, 12.901], [4.037, 5.784, 5.267], [10.129, 0.573, 5.444], [1.347, 8.217, 9.389], [3.575, 5.255, 8.196], [0.416, 9.106, 6.868], [7.492, 4.099, 12.17], [7.108, 8.424, 6.447], [9.148, 6.018, 12.702], [5.492, 5.781, 6.081], [1.964, 9.177, 6.318], [7.459, 9.626, 10.258], [5.66, 6.357, 14.1], [1.657, 3.068, 8.084], [7.347, 8.009, 8.007], [1.158, 3.325, 11.185], [6.624, 7.25, 10.506], [6.373, 9.893, 6.288], [3.944, 6.511, 12.096], [2.265, 4.388, 11.731], [10.497, 8.406, 10.226], [0.985, 2.749, 5.069], [1.237, 5.369, 5.196], [8.447, 1.558, 9.652], [6.233, 7.219, 5.815], [6.572, 4.59, 5.755], [0.334, 4.105, 5.766], [8.745, 8.653, 12.968], [0.735, 8.126, 16.638], [2.422, 8.053, 21.965], [0.66, 3.12, 23.78], [4.171, 6.939, 22.252], [5.917, 5.533, 21.766], [0.719, 1.683, 20.032], [4.006, 1.332, 20.132], [7.676, 0.313, 23.717], [5.872, 0.818, 19.609], [4.167, 3.124, 23.779], [0.666, 0.311, 23.723], [4.165, 1.688, 22.254], [7.686, 1.598, 20.171], [0.671, 6.936, 22.259], [9.677, 6.922, 16.05], [7.663, 3.122, 23.776], [5.054, 5.087, 16.126], [3.122, 7.469, 17.123], [3.006, 8.796, 19.326], [9.409, 7.104, 18.075], [9.414, 4.272, 23.353], [6.192, 6.381, 18.012], [5.973, 5.278, 19.725], [2.41, 0.276, 21.768], [9.342, 2.615, 19.48], [2.138, 5.631, 18.524], [4.018, 1.55, 16.708], [2.413, 4.271, 23.354], [2.152, 0.15, 19.601], [5.915, 2.804, 21.958], [9.383, 5.761, 19.646], [4.164, 5.563, 23.72], [0.661, 1.686, 22.251], [4.178, 8.372, 23.78], [7.507, 1.034, 16.612], [0.462, 6.956, 20.164], [5.916, 4.273, 23.348], [7.671, 8.372, 23.778], [5.922, 8.056, 21.957], [1.493, 7.711, 18.505], [5.802, 1.767, 17.839], [9.414, 5.532, 21.773], [2.449, 3.921, 19.372], [3.33, 0.169, 15.219], [9.424, 9.524, 23.349], [9.425, 8.054, 21.965], [4.399, 4.127, 19.703], [5.833, 0.465, 15.763], [7.936, 4.278, 19.595], [0.676, 8.369, 23.786], [2.906, 3.248, 17.541], [4.711, 7.995, 18.406], [4.886, 0.59, 13.953], [7.667, 1.688, 22.247], [5.924, 9.521, 23.349], [7.781, 6.971, 20.186], [4.637, 6.809, 20.033], [5.919, 0.279, 21.766], [7.662, 5.565, 23.726], [7.671, 6.939, 22.253], [4.168, 0.313, 23.722], [2.412, 2.8, 21.968], [9.42, 0.279, 21.762], [2.408, 5.528, 21.77], [8.216, 10.432, 18.076], [3.757, 0.463, 12.255], [0.143, 5.076, 16.151], [8.522, 0.013, 14.945], [0.665, 5.561, 23.73], [2.423, 9.522, 23.354], [5.821, 9.481, 19.076], [9.414, 2.806, 21.96], [5.484, 8.173, 16.413], [8.945, 9.001, 19.481], [6.0, 3.865, 14.506], [4.395, 2.53, 14.932], [2.926, 6.456, 14.574], [10.154, 1.054, 13.592], [8.034, 5.494, 15.882], [0.525, 9.46, 19.185], [6.336, 6.593, 16.07], [0.161, 4.151, 19.498], [0.153, 7.483, 14.302], [9.468, 3.616, 13.804], [5.358, 8.636, 11.508], [2.843, 5.276, 16.447], [7.882, 7.972, 15.292], [9.028, 2.633, 17.535], [6.0, 2.126, 12.858], [2.756, 0.531, 17.806], [2.253, 8.714, 15.045], [9.477, 3.539, 15.813], [0.108, 2.159, 15.486], [7.632, 2.798, 15.478]]}, "notes_on_the_results": {"known_limit": "Where our DFT code holds a lanthanide's 4f shell in the core, it uses pslibrary's PAW files with an added f projector. That projector was set by agreement with VASP, so a repeat in VASP isn't wholly independent. "}, "run_times": ["melt and quench of 2 cells with the learned potential PET-MAD, 64 runs (166 atoms): 2,088 to 6,981 s each on 4 vCPUs (AMD EPYC, Intel Xeon).", "r²SCAN relaxation in our DFT code, 127 runs (166 atoms): 126 to 1,321 s each on 16 vCPUs (AMD EPYC, Intel Xeon).", "HSE06 single point in our DFT code, 4 runs (166 atoms): 553 to 970 s each on 16 vCPUs (AMD EPYC, Intel Xeon)."]}